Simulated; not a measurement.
{"formula": "KCoInCl6", "space_group": "C2", "property": "refractive index and optical absorption", "method": {"name": "r²SCAN+U+rVV10 by independent particles, moved to HSE06's gap, without excitons, local fields, phonons or spin–orbit coupling", "program": "dft", "known_error": "We have no test on magnets, and in our tests on 54 other crystals with direct gaps over 1.2 eV, it missed the refractive index measured below the gap by 3% on average."}, "notes": ["In a magnet one shift for all transitions is crude, and those within an ion's own shell, which colour many such crystals, are missing.", "Spin–orbit coupling, which is left out, may change the gap and this spectrum.", "The onsets share the error of HSE06's gap. In our tests on 44 magnetic insulators of 3d metals, HSE06 missed the measured gap, mostly an edge of absorption, by 0.7 eV on average, and was usually too wide.", "The remaining notes are on the crystal's structure and ground state.", "The crystal's structure is within 0.1 Å of space group P312.", "In our tests on five chlorides and bromides, the gap in r²SCAN with a U was up to 1.5 eV too narrow.", "r²SCAN+U+rVV10 can choose the wrong magnetic order, or give one to a crystal that really has none.", "With a U, an order of the d orbitals can distort a crystal far more than it really does."], "caution": "The crystal's structure or ground state is in some doubt; see the notes after the results.", "structure": {"cell": {"a": 6.421, "b": 11.179, "c": 6.752, "beta": 90.18}, "sites": [["K", "2a", 0, 0, 0], ["Co", "2b", 0, 0.6667, 0.5], ["In", "2b", 0, 0.3337, 0.5], ["Cl", "4c", 0.1261, 0.5042, 0.7137], ["Cl", "4c", 0.177, 0.8138, 0.7103], ["Cl", "4c", 0.19, 0.1822, 0.711]], "relaxed_in": "r²SCAN+U+rVV10 (U = 2.3 eV on Co)", "starting_structure": "a calculated one from the Alexandria database"}, "values": {"refractive_index_at_long_wavelengths": 1.72, "electronic_permittivity": 2.97, "refractive_index_at_589_nm": 1.75, "refractive_index_at_589_nm_by_polarisation": {"along c": 1.73, "along a": 1.76, "along b": 1.76}, "birefringence_at_long_wavelengths": 0.024, "birefringence_at_589_nm": 0.027, "abbe_number": 38, "onset_of_direct_absorption_at_1_per_μm_eV": 4.57, "onset_above_band_gap_eV": 0.12, "onset_of_direct_absorption_at_10_per_μm_eV": 5.73, "direct_absorption_at_589_nm_per_μm": 0, "efficiency_of_an_ideal_solar_cell_0.5_μm_thick_by_direct_absorption_percent": 0.0}, "ground_state": {"method": "r²SCAN+U+rVV10", "program": "dft", "energy_above_hull_meV_per_atom": 8, "magnetic_order": "antiferromagnetic", "kind_of_order_is_decided_in_this_method": false}, "notes_on_the_results": {"notes": ["Every transition is moved up by 1.02 eV, which makes the least direct gap 4.50 eV, as in HSE06. The band gap in HSE06 is 4.44 eV, and without phonons nothing is absorbed between the two.", "The transition across r²SCAN+U+rVV10's least direct gap is weak: its Kane energy 2|p|²/m is 0.02 eV, as a mean over polarisations. The first transition at that point whose mean Kane energy is 1 eV or more lies 2.50 eV higher.", "Some polarisation reaches 1 per μm at 4.50 eV, and at 5.02 eV all of them do, a spread of 0.53 eV. The first polarisation lies at 39° from a and the last at 24° from b, 63° apart. In between, the strongest absorption falls back to 0.55 per μm, at 4.91 eV.", "Up to 11 eV, the mean ε₂, smoothed by 0.1 eV, has peaks of 1.6 at 7.0 eV and 4.6 at 10.1 eV.", "The remaining notes are on the crystal's structure and ground state.", "The crystal's relaxation began in space group P312 with 9 atoms in the primitive cell, and didn't keep that symmetry.", "The magnetic order is undecided, since the lowest states are too close to rank with confidence.", "The gap depends on the order: in r²SCAN+U+rVV10 and on the same k-points, another state, with a net moment of 3.0 μB per formula unit, has a gap that is 0.07 eV narrower."]}, "run_times": {"this_property": ["HSE06 single point with band energies (18 atoms, 12 k-points, bands at 7 k-points, spin-polarised): 2.6 min on 16 vCPUs (Intel Xeon).", "r²SCAN+U+rVV10 single point with independent-particle optics (18 atoms, 90 k-points, 178 bands, k·p interpolation between the k-points, spin-polarised): 92 s on 16 vCPUs (AMD EPYC).", "r²SCAN+U+rVV10 single point with independent-particle optics (18 atoms, 90 k-points, 1 k-point for the optics, 48 empty bands, spin-polarised): 2.8 min on 16 vCPUs (Intel Xeon).", "Together these used 1.8 vCPU-hours."]}}